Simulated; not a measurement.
{"formula": "CsMnP", "space_group": "P4/nmm", "property": "Bader charges", "method": {"name": "r²SCAN+rVV10, with Bader's analysis of the density", "program": "our DFT code", "known_error": "In our tests on over 100 crystals, our DFT code's and VASP's mean charges of an element differed by 0.01 e in the median, and by about 0.3 e at most, in perchlorates, where our DFT code's match a calculation with all the electrons."}, "notes": ["A Bader charge is not an oxidation state: in a salt it's usually smaller, and in an alloy it also counts how the atoms share the space.", "Our own script averages the atoms' charges, and gives any maximum of the density on a bond between two like atoms of a non-metal or metalloid to those atoms.", "The remaining notes are on the crystal's structure and ground state.", "Without a U, the gap in r²SCAN+rVV10 of a compound with moments on an open d shell can be several times too narrow.", "r²SCAN+rVV10 can choose the wrong magnetic order, or give one to a crystal that really has none."], "caution": "The crystal's structure or ground state is in some doubt; see the notes after the results.", "values": {"mean_charges_e": {"Cs": 0.67, "Mn": 0.87, "P": -1.53}, "mean_basin_volumes_Å3": {"Cs": 35.9, "Mn": 13.5, "P": 29.5}}, "structure": {"origin_choice": 2, "cell": {"a": 4.223, "c": 8.854}, "sites": [["Cs", "2c", 0.25, 0.25, 0.3483], ["Mn", "2a", 0.75, 0.25, 0], ["P", "2c", 0.25, 0.25, 0.8519]], "relaxed_in": "r²SCAN+rVV10", "starting_structure": "a calculated one from the Materials Project"}, "ground_state": {"method": "r²SCAN+rVV10", "program": "our DFT code", "energy_above_hull_meV_per_atom": 0, "magnetic_order": "antiferromagnetic"}, "notes_on_the_results": {"notes": ["The remaining notes are on the crystal's structure and ground state.", "The crystal's relaxation moved far from the starting structure."]}, "run_times": {"this_property": ["Our DFT code, r²SCAN+rVV10 single point with Bader charges (24 atoms, 72 k-points, spin-polarised): 38 s on 16 vCPUs (AMD EPYC)."]}}